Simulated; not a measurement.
{"formula": "Pd12In3Al", "space_group": "P4/mmm", "property": "relaxed structure and formation energy", "method": {"name": "r²SCAN", "program": "dft", "known_error": "On alloys and other crystals with few anions or none in our tests, it missed measured formation enthalpies by 0.05 eV per atom and volumes by 1.5% on average. Its competing phases and elements may have used any of our builds. Put on one zero, their energies agreed within 0.13 meV per atom in nine of ten, but about one magnetic run in fifty ended in another state."}, "notes": ["A learned potential took the relaxation's first steps, and DFT finished it. No distortion of lower symmetry was looked for, except any that an order of spins or orbitals brings, so the crystal may be unstable against one.", "The hull is built from a list of measured and predicted phases of these elements, in the same method. Most of those were relaxed by a learned potential and then loosely by DFT, which in a few left the potential's cell as it was.", "In our tests the cohesive energies of 22 transition metals missed by 0.4 eV per atom on average, and a compound carries its elements' errors in proportion.", "The states at the Fermi level are averaged over about 0.1 eV.", "A label such as Pd1 counts that element's sites, in the structure's order.", "The formation energy is relative to fcc Pd (ferromagnetic in r²SCAN, unlike the real metal; the moments lower that metal by about 10 meV per Pd atom), tetragonal In and fcc Al.", "Our list of phases has no other structure of this formula, so none was compared."], "structure": {"cell": {"a": 3.981, "c": 15.769}, "sites": [["Pd", "1a", 0, 0, 0], ["Pd", "1b", 0, 0, 0.5], ["Pd", "2g", 0, 0, 0.2559], ["Pd", "4i", 0, 0.5, 0.1278], ["Pd", "4i", 0, 0.5, 0.3838], ["In", "1c", 0.5, 0.5, 0], ["In", "2h", 0.5, 0.5, 0.2547], ["Al", "1d", 0.5, 0.5, 0.5]], "relaxed_in": "r²SCAN", "before_relaxation": {"source": "a calculated one from the Alexandria database", "space_group": "P4/mmm", "cell": {"a": 4.02, "c": 15.924}, "sites": [["Pd", "1a", 0, 0, 0], ["Pd", "1b", 0, 0, 0.5], ["Pd", "2g", 0, 0, 0.2559], ["Pd", "4i", 0, 0.5, 0.1277], ["Pd", "4i", 0, 0.5, 0.3839], ["In", "1c", 0.5, 0.5, 0], ["In", "2h", 0.5, 0.5, 0.2546], ["Al", "1d", 0.5, 0.5, 0.5]]}}, "values": {"formation_energy_eV_per_atom": -0.504, "energy_above_hull_meV_per_atom": 36, "cohesive_energy_eV_per_atom": 4.25, "band_gap_eV": 0.0, "states_at_fermi_level_per_eV_per_atom": 0.71, "unenhanced_sommerfeld_coefficient_mJ_per_K2_per_mol_of_atoms": 1.67, "density_g_per_cm3": 10.95, "volume_Å3_per_atom": 15.62, "magnetic_order": "none", "dimensions_of_bonding": 3, "is_polar": false, "nearest_neighbours_Å": {"Pd–Al": 2.71, "Pd–Pd": 2.71, "Pd–In": 2.82}, "neighbours": {"Pd1, Pd3 and Pd4": "4 In at 2.82 to 2.83 Å and 8 Pd at 2.82 to 2.84 Å [cuboctahedron]", "Pd2": "8 Pd at 2.71 Å and 4 Al at 2.82 Å [cuboctahedron]", "Pd5": "8 Pd (2 at 2.71, 4 at 2.82 and 2 at 2.83 Å), 2 Al at 2.71 Å and 2 In at 2.85 Å [cuboctahedron]", "In1 and In2": "12 Pd at 2.82 to 2.85 Å [cuboctahedron]", "Al": "12 Pd (8 at 2.71 and 4 at 2.82 Å) [cuboctahedron]"}, "shortest_distances_of_other_pairs_Å": {"In–Al": 3.87, "In–In": 3.98, "Al–Al": 3.98}, "lowest_mixture_of_other_formulas": [{"formula": "Pd3In", "space_group": "I4/mmm", "share_of_atoms": 0.75, "formation_energy_eV_per_atom": -0.503, "structure_is_from": "the Materials Project"}, {"formula": "Pd13Al5", "space_group": "C2/m", "share_of_atoms": 0.188, "formation_energy_eV_per_atom": -0.714, "structure_is_by_analogy": true}, {"formula": "Pd5Al", "space_group": "Pnma", "share_of_atoms": 0.062, "formation_energy_eV_per_atom": -0.463, "structure_is_from": "the Materials Project"}], "energy_above_that_mixture_meV_per_atom": 36}, "notes_on_the_results": {"notes": ["The relaxed crystal is itself among the listed phases, one from Alexandria.", "No lower state came from starting with parallel or opposed spins."]}, "run_times": {"relaxation_and_ground_state": ["The learned potential PET-MAD, first guess at the structure, which DFT may not use (16 atoms): 16 s on 4 vCPUs (AMD EPYC).", "r²SCAN single point, 2 runs (16 atoms): 10 s (32 k-points, spin-polarised) and 10 s (243 k-points, light settings) on 4 vCPUs (AMD EPYC).", "r²SCAN single point, 13 runs (16 atoms): from 5 s to 34 s (both of those: 243 k-points, spin-polarised, light settings) on 16 vCPUs, summing to 3.2 min.", "r²SCAN relaxation (16 atoms, 196 k-points, 5 steps): 9 s on 16 vCPUs (AMD EPYC).", "r²SCAN single point with band energies (16 atoms, 196 k-points, bands at 111 k-points): 15 s on 16 vCPUs (Intel Xeon).", "Together these used 61 vCPU-minutes."]}}